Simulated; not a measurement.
{"material": "amorphous HfO₂", "defect": "C in place of Hf", "method": "These results are calculated by density functional theory, in the hybrid HSE06 unless a key names another functional. The film is modelled by 6 periodic cells, with no surface, which were chosen from 12 for a low energy and a wide gap. First the learned potential PET-MAD-S 1.6 quenched them from the melt at about 70 K/ps, with springs to keep hot anions from pairing. r²SCAN then aged each by keeping whichever of over 100 local disturbances lowered it, and r²SCAN+rVV10 relaxed it to zero stress. Plain r²SCAN then relaxed its atoms once more. Each site is a random Hf atom of a cell. The film only relaxes about the defect, and isn't melted or annealed with it, so an impurity that was there during growth may be bonded otherwise. Our plane-wave PAW DFT code relaxed each charge at fixed volume and spin, first in r²SCAN (500 eV) from distorted starts and from the neighbouring charges' structures, and then in HSE06 (450 eV) from the best of those, at Γ. Spin–orbit coupling and zero-point motion are left out. Charged cells have Kumagai and Oba's correction, and vertical levels that of Gake et al., both in our own code, with the film's dielectric constants from perturbation theory in r²SCAN, at Γ in one to three of its cells.", "known_error": "In our tests, mostly on vacancies, H and main-group guests in oxides and nitrides, a site's thermodynamic level in HSE06 moved by 0.05 eV in VASP at the same structures (root mean square), by 0.2 in a cell four times as large, and by 0.2 with 60% more starts, which moved a mean of six sites by 0.1. Most hardly moved, and a few by 1 eV or more. Those starts moved HSE06's vertical levels by 0.4 eV, and formation energies in both HSE06 and r²SCAN by 0.2, apart from two sites in Si₃N₄. Where we compared them, HSE06's gaps of such cells lay from about 1.5 eV under measured ones (SiO₂ and AlN) to about 1 over (Nb₂O₅), so whether a level near an edge is in a real film's gap isn't settled.", "check_against_measurements": "In HSE06, eleven vertical levels in amorphous oxides were 0.9 eV from measured absorption, photoemission and detrapping energies (root mean square), which misses our bar of 0.6, though an absorption also has the attraction that these leave out. The error in a change was 1.2 eV, against 2.1 for predicting none. HSE06's thermodynamic levels in two silicate glasses failed against redox potentials in melts: under 80% of pairs were in order, and changes were worse than predicting none. A melt compensates each charge and these cells don't, and the errors follow the defect's charge, by about 1 eV for each unit.", "definitions": "A level is the Fermi level at which two relaxed charges are equal in energy, whatever barrier lies between them. A vertical level keeps the atoms of its first charge, and has no attraction between electron and hole. Each method's edges are its own highest filled and lowest empty levels of the same cell with nothing added. They can be tail states, and they and the film's own traps can lie on the miscoordinated atoms that a fast quench leaves. U is the level at which a charge gains an electron less that at which it loses one. It is given only at sites where every carrier is on or beside the defect, and the spin on the C changes in both steps with no bond between anions made or broken, so its mean needn't be the difference of the mean levels. A carrier counts as spread if under about half of it lies in a sphere of 15 atoms' volume. So small a cell can't hold a shallow, hydrogen-like state. A state with no unpaired electron is spin-restricted. Each method has its own state of each charge, which is the lowest that it found, except that one with a spread carrier has to be 0.7 eV lower to count, and one with a carrier trapped elsewhere 0.5 eV. Charges that weren't tried can be lower, as the film itself can trap further carriers. A bond is any contact within 0.45 Å of the covalent radii's sum that no third atom bridges at over 80°. Formation energies have the Fermi level at the method's own valence edge, and exchange atoms with graphite and hcp Hf. They leave out what the glass itself gained, where undoing the defect shows a gain. If the C held all the change, its formal valence would be the charge plus 4.", "charges_tried": ["+1", "0", "−1", "−2"], "sites": 6, "levels": [{"charges": "+1/0", "above_valence_edge_in_hse06_ev": {"mean": 1.1, "standard_deviation": 0.15, "sites": 6}, "below_conduction_edge_in_hse06_ev": {"mean": 4.52, "standard_deviation": 0.22, "sites": 6}, "above_valence_edge_by_site_in_hse06_ev": [0.88, 1.31, 1.11, 1.1, 1.19, 0.98], "above_valence_edge_in_r2scan_ev": {"mean": 0.41, "standard_deviation": 0.13, "sites": 6}, "notes_on_hse06": ["At all 6 sites a carrier lies mainly on the film's atoms beyond the defect's first neighbours at charge +1, in a trap that the film has anyway or that the defect made."]}, {"charges": "0/−1", "above_valence_edge_in_hse06_ev": {"mean": 4.6, "standard_deviation": 0.34, "sites": 6}, "below_conduction_edge_in_hse06_ev": {"mean": 1.02, "standard_deviation": 0.39, "sites": 6}, "above_valence_edge_by_site_in_hse06_ev": [3.99, 4.76, 4.71, 4.67, 4.46, 4.99], "above_valence_edge_in_r2scan_ev": {"mean": 3.68, "standard_deviation": 0.33, "sites": 6}}, {"charges": "−1/−2", "above_valence_edge_in_hse06_ev": {"mean": 3.11, "standard_deviation": 0.48, "sites": 6}, "below_conduction_edge_in_hse06_ev": {"mean": 2.51, "standard_deviation": 0.4, "sites": 6}, "above_valence_edge_by_site_in_hse06_ev": [3.7, 2.53, 3.62, 2.66, 3.12, 3.01], "above_valence_edge_in_r2scan_ev": {"mean": 2.29, "standard_deviation": 0.45, "sites": 6}}, {"charges": "0/−2", "above_valence_edge_in_hse06_ev": {"mean": 3.85, "standard_deviation": 0.2, "sites": 6}, "below_conduction_edge_in_hse06_ev": {"mean": 1.77, "standard_deviation": 0.14, "sites": 6}, "above_valence_edge_by_site_in_hse06_ev": [3.84, 3.64, 4.17, 3.67, 3.79, 4.0], "above_valence_edge_in_r2scan_ev": {"mean": 2.99, "standard_deviation": 0.19, "sites": 6}}], "vertical_levels": [{"from_charge": "0", "to_charge": "−1", "above_valence_edge_in_hse06_ev": {"mean": 5.44, "sites": 1}, "below_conduction_edge_in_hse06_ev": {"mean": 0.2, "sites": 1}, "above_valence_edge_by_site_in_hse06_ev": [5.44, null, null, null, null, null], "notes_on_hse06": ["At 5 of the 6 sites there is no value, as a carrier lay away from the defect, the orbital nearest the gap wasn't the defect's, the changed state wasn't found on it, or a calculation failed. The mean leaves such sites out."]}, {"from_charge": "−1", "to_charge": "0", "above_valence_edge_in_hse06_ev": {"mean": 1.92, "standard_deviation": 0.87, "sites": 6}, "below_conduction_edge_in_hse06_ev": {"mean": 3.7, "standard_deviation": 0.8, "sites": 6}, "above_valence_edge_by_site_in_hse06_ev": [1.75, 0.37, 2.45, 2.45, 1.73, 2.77]}, {"from_charge": "−1", "to_charge": "−2", "above_valence_edge_in_hse06_ev": {"mean": 5.22, "standard_deviation": 0.58, "sites": 3}, "below_conduction_edge_in_hse06_ev": {"mean": 0.38, "standard_deviation": 0.49, "sites": 3}, "above_valence_edge_by_site_in_hse06_ev": [5.79, 4.62, null, null, 5.24, null], "notes_on_hse06": ["At 1 of the 6 sites it lies within the conduction band.", "At 3 of the 6 sites there is no value, as a carrier lay away from the defect, the orbital nearest the gap wasn't the defect's, the changed state wasn't found on it, or a calculation failed. The mean leaves such sites out."]}, {"from_charge": "−2", "to_charge": "−1", "above_valence_edge_in_hse06_ev": {"mean": 0.96, "standard_deviation": 0.56, "sites": 5}, "below_conduction_edge_in_hse06_ev": {"mean": 4.67, "standard_deviation": 0.57, "sites": 5}, "above_valence_edge_by_site_in_hse06_ev": [1.79, 0.75, 1.12, null, 0.28, 0.84], "notes_on_hse06": ["At 1 of the 6 sites there is no value, as a carrier lay away from the defect, the orbital nearest the gap wasn't the defect's, the changed state wasn't found on it, or a calculation failed. The mean leaves such sites out."]}], "u_by_charge_in_hse06_ev": {"−1": {"mean": -1.49, "standard_deviation": 0.73, "sites": 6}}, "states_in_hse06": [{"charge": "+1", "sites_by_where_its_carriers_lie": {"some trapped elsewhere in the film": 6}, "sites_where_it_is_the_lowest_of_the_charges_tried_somewhere_in_the_gap": 6, "sites_by_unpaired_electrons": {"1": 6}, "sites_by_element_with_most_spin": {"O": 6}, "spin_on_the_added_C_where_the_state_has_unpaired_electrons": {"mean": 0.0, "standard_deviation": 0.0, "sites": 6}, "bonds_of_the_added_C": {"O": {"mean_number": 3.0, "mean_length_angstrom": 1.28}}, "formation_energy_in_r2scan_ev": {"mean": 8.19, "standard_deviation": 0.73, "sites": 6}}, {"charge": "0", "sites_where_it_is_the_lowest_of_the_charges_tried_somewhere_in_the_gap": 6, "sites_by_unpaired_electrons": {"0": 6}, "bonds_of_the_added_C": {"O": {"mean_number": 3.0, "mean_length_angstrom": 1.28}}, "formation_energy_in_r2scan_ev": {"mean": 8.6, "standard_deviation": 0.64, "sites": 6}}, {"charge": "−1", "sites_by_where_its_carriers_lie": {"on or beside the defect": 6}, "sites_where_it_is_the_lowest_of_the_charges_tried_somewhere_in_the_gap": 0, "sites_by_unpaired_electrons": {"1": 6}, "sites_by_element_with_most_spin": {"C": 6}, "spin_on_the_added_C_where_the_state_has_unpaired_electrons": {"mean": 0.6, "standard_deviation": 0.05, "sites": 6}, "bonds_of_the_added_C": {"O": {"mean_number": 2.8, "mean_length_angstrom": 1.35}}, "formation_energy_in_r2scan_ev": {"mean": 12.28, "standard_deviation": 0.49, "sites": 6}}, {"charge": "−2", "sites_by_where_its_carriers_lie": {"on or beside the defect": 6}, "sites_where_it_is_the_lowest_of_the_charges_tried_somewhere_in_the_gap": 6, "sites_by_unpaired_electrons": {"0": 6}, "bonds_of_the_added_C": {"O": {"mean_number": 2.2, "mean_length_angstrom": 1.31}, "Hf": {"mean_number": 1.0, "mean_length_angstrom": 2.36}}, "formation_energy_in_r2scan_ev": {"mean": 14.57, "standard_deviation": 0.85, "sites": 6}}], "film": {"cells": 6, "atoms_in_a_cell": {"Hf": 36, "O": 72}, "atoms_of_all_its_cells_by_number_of_bonds_in_r2scan": {"Hf": {"5": 4, "6": 77, "7": 113, "8": 20, "9": 2}, "O": {"2": 9, "3": 265, "4": 152, "5": 6}}, "density_in_r2scan_rvv10_g_per_cm3": 9.64, "static_dielectric_constant_in_r2scan": 19.14, "electronic_dielectric_constant_in_r2scan": 4.52, "gap_in_hse06_ev": 5.62, "gap_in_r2scan_ev": 4.49, "cells_found_to_trap_one_hole_stably_with_nothing_added_in_hse06": "6 of 6", "level_of_that_hole_above_valence_edge_in_hse06_ev": {"mean": 1.0, "standard_deviation": 0.14, "sites": 6}, "cells_found_to_trap_one_electron_stably_with_nothing_added_in_hse06": "5 of 5", "level_of_that_electron_above_valence_edge_in_hse06_ev": {"mean": 5.04, "standard_deviation": 0.13, "sites": 5}}, "run_times": ["a batch of r²SCAN relaxations in our DFT code, 145 runs (108 atoms): 16 to 928 s each on 16 vCPUs (AMD EPYC, Intel Xeon).", "a batch of HSE06 relaxations in our DFT code, 37 runs (108 atoms): 60 to 1,527 s each on 16 vCPUs (AMD EPYC).", "a batch of HSE06 single points in our DFT code, 6 runs (108 atoms): 191 to 484 s each on 16 vCPUs (AMD EPYC)."]}